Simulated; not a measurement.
{"material": "amorphous Al₂Ti₂O₇ on Si", "family": "amorphous insulators on silicon, germanium and other cubic channels", "design": {"channel": "Si", "host": "Ti", "guest": "Al", "share": 0.5, "nitrogen": 0}, "what": "one cell of amorphous Al₂Ti₂O₇", "formula": "Al20Ti20O70", "method": "Quenched from the melt with the learned potential PET-MAD, which also gave the vibrations, and relaxed with its cell in r²SCAN (our DFT code). The gap with vibrations is from one snapshot, so its difference from the gap at rest is noisy. A gap is at Γ. It passes over one filled level for every 20 anions, and up to as many empty ones that are spread over fewer than ten atoms. The optical permittivity is from r²SCAN in VASP.", "check_against_measurements": {"summary": "This method failed its check, against internal photoemission from one group on 12 channels and photoemission from seven groups on silicon. Between channels, a change in the insulator's conduction edge over the channel's valence edge was 0.68 eV off (root mean square), where 0.5 was allowed and predicting no change gives 0.70. A change of insulator was 0.69 eV off for electrons, against 0.64, and 0.87 for holes, against 0.92. Without silica, both were about twice as far off as predicting no change. Against internal photoemission, the conduction edges of insulators other than silica lay 0.5 eV too low on silicon, on average, and 0.5 eV too high on germanium. Barriers for holes were 0.7 eV too high on average, and Al₂O₃'s and HfO₂'s on silicon 0.9 to 2.3 eV too high. Nine of the alloy channels weren't compared, SiGe among them. The channel's gap, which the barrier for electrons subtracts, is unchecked, as are the density, the permittivity and the bonds.", "properties": {}}, "caveats": ["By our own rule, a cell is partly crystallised if its cations' strongest Bragg peak is over half a perfect crystal's. Glassy ones have 0.15 to 0.4 of it, and some lie between.", "The hybrid's gaps of these glasses can miss those of real films by about 2 eV either way. Silica's is 9.9 eV against a measured 8.9 (Afanas'ev and Stesmans, 2000)."], "quench_ps": 13.8, "partly_crystallised": false, "density_g_cm3": 3.192, "optical_permittivity_zz": 3.682, "gap_ev": {"r2scan": 3.487, "hse06": 4.737, "dielectric_dependent_pbe0": 5.729, "dielectric_dependent_pbe0_with_vibrations": 5.547}, "cations": {"Al": {"anions_around": 4.65, "median_bond_angstrom": 1.82}, "Ti": {"anions_around": 5.3, "median_bond_angstrom": 1.901}}, "largest_force_left_ev_angstrom": 0.045, "structure_from_learned_potential": {"lattice_angstrom": [[11.147, 0.0, 0.0], [0.0, 11.147, 0.0], [0.0, 0.0, 11.147]], "sites_fractional": [["O", 0.0424, 0.7639, 0.77], ["Ti", 0.7727, 0.9365, 0.1063], ["O", 0.5348, 0.0263, 0.2658], ["O", 0.4696, 0.6709, 0.8469], ["O", 0.2515, 0.7141, 0.8875], ["Ti", 0.684, 0.6677, 0.078], ["Ti", 0.0306, 0.0414, 0.0375], ["Ti", 0.5475, 0.8623, 0.2932], ["Ti", 0.3177, 0.3693, 0.0563], ["O", 0.8481, 0.9625, 0.4793], ["Al", 0.3449, 0.5747, 0.5529], ["O", 0.0967, 0.1248, 0.169], ["O", 0.1618, 0.3358, 0.0542], ["O", 0.9449, 0.5432, 0.917], ["O", 0.8226, 0.8752, 0.7131], ["O", 0.5122, 0.0942, 0.0188], ["Al", 0.9592, 0.5703, 0.0735], ["O", 0.5009, 0.6417, 0.5668], ["O", 0.0357, 0.3326, 0.6449], ["O", 0.0418, 0.6118, 0.209], ["Al", 0.3031, 0.8569, 0.1536], ["Al", 0.1253, 0.037, 0.5505], ["Al", 0.3142, 0.1895, 0.812], ["O", 0.7931, 0.3337, 0.5915], ["O", 0.7474, 0.0321, 0.9768], ["O", 0.1504, 0.8687, 0.2049], ["O", 0.3924, 0.494, 0.694], ["Al", 0.7607, 0.3968, 0.0785], ["O", 0.1475, 0.4791, 0.789], ["O", 0.696, 0.0793, 0.5813], ["Ti", 0.8036, 0.2044, 0.2458], ["Al", 0.1282, 0.7742, 0.6345], ["O", 0.5631, 0.6769, 0.3172], ["O", 0.1935, 0.1747, 0.5164], ["O", 0.7471, 0.7884, 0.9766], ["Ti", 0.9785, 0.4665, 0.7872], ["O", 0.6906, 0.1913, 0.3821], ["Al", 0.4377, 0.1066, 0.1677], ["O", 0.9895, 0.0733, 0.6309], ["O", 0.7775, 0.0301, 0.2506], ["Al", 0.8496, 0.7212, 0.6425], ["O", 0.9377, 0.9173, 0.1072], ["O", 0.4428, 0.3333, 0.3663], ["O", 0.3082, 0.019, 0.198], ["Ti", 0.2808, 0.5647, 0.8022], ["Al", 0.8373, 0.0161, 0.6412], ["Al", 0.9145, 0.6179, 0.3048], ["Al", 0.7152, 0.8303, 0.8248], ["O", 0.6153, 0.8859, 0.4381], ["O", 0.3441, 0.5813, 0.3886], ["O", 0.7061, 0.693, 0.7452], ["Ti", 0.5972, 0.3299, 0.4088], ["O", 0.9088, 0.5023, 0.4075], ["Al", 0.6165, 0.6374, 0.4581], ["Ti", 0.9991, 0.2048, 0.7437], ["O", 0.1578, 0.3533, 0.2892], ["O", 0.7004, 0.5242, 0.0106], ["O", 0.9795, 0.1017, 0.8969], ["O", 0.9234, 0.4147, 0.1135], ["O", 0.988, 0.7707, 0.5504], ["O", 0.8992, 0.5615, 0.6681], ["O", 0.0208, 0.7214, 0.0258], ["O", 0.3891, 0.2535, 0.1491], ["Ti", 0.5614, 0.6103, 0.73], ["Al", 0.0284, 0.7763, 0.177], ["O", 0.2585, 0.4278, 0.5141], ["O", 0.7074, 0.3382, 0.2155], ["O", 0.3908, 0.8135, 0.2817], ["O", 0.5775, 0.2309, 0.7772], ["O", 0.1893, 0.9129, 0.6108], ["Ti", 0.3025, 0.4155, 0.3431], ["O", 0.2391, 0.6591, 0.6363], ["Al", 0.3882, 0.6796, 0.9883], ["Ti", 0.4086, 0.6377, 0.2373], ["O", 0.3993, 0.8573, 0.0203], ["O", 0.9391, 0.2512, 0.3071], ["Ti", 0.0468, 0.303, 0.1824], ["O", 0.6084, 0.4594, 0.7353], ["O", 0.9187, 0.3176, 0.847], ["O", 0.6642, 0.8323, 0.1762], ["O", 0.3526, 0.479, 0.1923], ["Ti", 0.7028, 0.0244, 0.4228], ["O", 0.5138, 0.6511, 0.0945], ["O", 0.8881, 0.1845, 0.0885], ["Al", 0.6918, 0.2234, 0.6579], ["O", 0.8103, 0.1427, 0.7539], ["Ti", 0.4652, 0.9654, 0.9144], ["O", 0.2946, 0.6951, 0.1254], ["O", 0.3567, 0.0427, 0.8302], ["O", 0.5666, 0.2918, 0.5639], ["O", 0.5846, 0.9151, 0.8242], ["O", 0.6584, 0.4807, 0.4423], ["Ti", 0.2019, 0.3022, 0.6088], ["Al", 0.1624, 0.0162, 0.2652], ["Ti", 0.1103, 0.7904, 0.9082], ["Al", 0.5487, 0.2295, 0.9328], ["O", 0.1619, 0.1999, 0.7735], ["Al", 0.9673, 0.873, 0.4312], ["O", 0.9362, 0.7795, 0.3115], ["O", 0.0835, 0.9849, 0.401], ["O", 0.3542, 0.2693, 0.6824], ["O", 0.395, 0.2828, 0.9186], ["O", 0.7604, 0.6669, 0.5165], ["Ti", 0.8153, 0.4828, 0.5349], ["Al", 0.4915, 0.3532, 0.6957], ["O", 0.1387, 0.9432, 0.9693], ["O", 0.6942, 0.2807, 0.9812], ["Ti", 0.8213, 0.1734, 0.9292], ["O", 0.8214, 0.6262, 0.1712], ["O", 0.3367, 0.5145, 0.954]]}, "structure_after_r2scan": {"lattice_angstrom": [[10.972, -0.049, 0.658], [-0.049, 11.135, -0.09], [0.658, -0.09, 11.183]], "sites_fractional": [["O", 0.047, 0.7679, 0.7923], ["Ti", 0.7904, 0.9497, 0.1069], ["O", 0.5452, 0.0458, 0.2286], ["O", 0.4631, 0.6774, 0.8403], ["O", 0.2407, 0.7216, 0.9045], ["Ti", 0.6736, 0.6603, 0.0986], ["Ti", 0.0323, 0.0498, 0.0153], ["Ti", 0.5492, 0.895, 0.281], ["Ti", 0.3154, 0.3878, 0.0579], ["O", 0.8586, 0.9286, 0.4965], ["Al", 0.3535, 0.5841, 0.5575], ["O", 0.078, 0.1123, 0.1501], ["O", 0.1587, 0.3587, 0.1033], ["O", 0.9154, 0.559, 0.9254], ["O", 0.8397, 0.8735, 0.7268], ["O", 0.4988, 0.0884, 0.9907], ["Al", 0.9371, 0.5634, 0.0824], ["O", 0.509, 0.6526, 0.5486], ["O", 0.0473, 0.3463, 0.6421], ["O", 0.0368, 0.5556, 0.2175], ["Al", 0.3093, 0.87, 0.1584], ["Al", 0.1324, 0.0443, 0.5402], ["Al", 0.3049, 0.1925, 0.8031], ["O", 0.8055, 0.3156, 0.5941], ["O", 0.7401, 0.985, 0.9538], ["O", 0.1479, 0.8751, 0.1849], ["O", 0.402, 0.5078, 0.6995], ["Al", 0.7443, 0.3737, 0.0929], ["O", 0.1369, 0.4942, 0.8048], ["O", 0.7035, 0.0665, 0.5983], ["Ti", 0.8128, 0.1815, 0.257], ["Al", 0.1313, 0.7827, 0.6479], ["O", 0.5728, 0.6601, 0.2924], ["O", 0.2153, 0.1768, 0.509], ["O", 0.7269, 0.7409, 0.9637], ["Ti", 0.9631, 0.4856, 0.7908], ["O", 0.7002, 0.1658, 0.3969], ["Al", 0.4419, 0.1215, 0.1471], ["O", 0.9888, 0.0863, 0.6243], ["O", 0.8099, 0.0033, 0.2763], ["Al", 0.8491, 0.7227, 0.6292], ["O", 0.942, 0.9044, 0.0451], ["O", 0.4471, 0.3221, 0.3638], ["O", 0.3076, 0.0372, 0.1949], ["Ti", 0.2703, 0.5802, 0.8088], ["Al", 0.8438, 0.0098, 0.6499], ["Al", 0.8937, 0.619, 0.3309], ["Al", 0.715, 0.8323, 0.8373], ["O", 0.6011, 0.9004, 0.4287], ["O", 0.3432, 0.5946, 0.3965], ["O", 0.6991, 0.7119, 0.717], ["Ti", 0.6015, 0.3139, 0.4003], ["O", 0.9081, 0.4783, 0.4051], ["Al", 0.6282, 0.6262, 0.4297], ["Ti", 0.987, 0.2222, 0.7394], ["O", 0.1627, 0.37, 0.3346], ["O", 0.6748, 0.5044, 0.0606], ["O", 0.965, 0.1302, 0.8952], ["O", 0.9014, 0.4052, 0.1141], ["O", 0.0046, 0.7604, 0.5592], ["O", 0.8859, 0.5622, 0.6608], ["O", 0.0385, 0.6945, 0.056], ["O", 0.4449, 0.2763, 0.1082], ["Ti", 0.5577, 0.6269, 0.7083], ["Al", 0.1053, 0.7145, 0.1917], ["O", 0.2803, 0.4381, 0.5306], ["O", 0.698, 0.3025, 0.2327], ["O", 0.3983, 0.8259, 0.2739], ["O", 0.5724, 0.2671, 0.7885], ["O", 0.1867, 0.9185, 0.5986], ["Ti", 0.3123, 0.4219, 0.3589], ["O", 0.247, 0.6706, 0.6527], ["Al", 0.3779, 0.6885, 0.9895], ["Ti", 0.4119, 0.6428, 0.24], ["O", 0.3895, 0.8572, 0.0141], ["O", 0.9426, 0.2545, 0.3006], ["Ti", 0.0377, 0.3844, 0.2378], ["O", 0.6301, 0.4805, 0.6785], ["O", 0.901, 0.3395, 0.8369], ["O", 0.6739, 0.8405, 0.1709], ["O", 0.3605, 0.483, 0.2008], ["Ti", 0.7247, 0.0048, 0.4407], ["O", 0.4986, 0.6653, 0.0862], ["O", 0.8377, 0.1221, 0.0931], ["Al", 0.686, 0.2163, 0.6629], ["O", 0.7992, 0.1432, 0.7608], ["Ti", 0.4499, 0.9643, 0.8913], ["O", 0.2726, 0.6967, 0.1511], ["O", 0.3623, 0.0493, 0.8009], ["O", 0.5761, 0.2795, 0.5634], ["O", 0.583, 0.9107, 0.8098], ["O", 0.659, 0.4672, 0.433], ["Ti", 0.2129, 0.3006, 0.6094], ["Al", 0.1472, 0.0231, 0.246], ["Ti", 0.0905, 0.8017, 0.9333], ["Al", 0.5211, 0.2445, 0.9476], ["O", 0.155, 0.206, 0.7623], ["Al", 0.9956, 0.8574, 0.4351], ["O", 0.9948, 0.7484, 0.3225], ["O", 0.0908, 0.9876, 0.3965], ["O", 0.3599, 0.2828, 0.6822], ["O", 0.3572, 0.2804, 0.9208], ["O", 0.7793, 0.6682, 0.4694], ["Ti", 0.8041, 0.4638, 0.5462], ["Al", 0.4993, 0.3682, 0.6869], ["O", 0.1506, 0.9603, 0.9381], ["O", 0.6833, 0.2633, 0.9903], ["Ti", 0.7911, 0.1417, 0.9283], ["O", 0.8188, 0.6318, 0.1934], ["O", 0.3275, 0.5242, 0.9634]]}, "run_times": ["r²SCAN and HSE06 on the channel's crystal in our DFT code (8 atoms): 26 s on 16 vCPUs (Intel Xeon).", "melt, quench and vibrations of the glass with PET-MAD, 6 runs (110 atoms): 818 to 1,363 s each on 4 vCPUs (Intel Xeon).", "r²SCAN relaxation of the glass in our DFT code, 6 runs (110 atoms): 114 to 442 s each on 16 vCPUs (AMD EPYC, Intel Xeon).", "levels of the glass in our DFT code, once with HSE06 and twice with dielectric-dependent PBE0, 6 runs (110 atoms): 258 to 387 s each on 16 vCPUs (AMD EPYC, Intel Xeon).", "melt and quench of the insulator on the channel with PET-MAD, 10 runs (225 atoms): 564 to 2,998 s each on 16 vCPUs (AMD EPYC, Intel Xeon).", "r²SCAN relaxation of the stack in our DFT code, 10 runs (225 atoms): 128 to 226 s each on 16 vCPUs (AMD EPYC, Intel Xeon)."]}